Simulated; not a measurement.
{"formula": "In3AlSb4", "space_group": "P-43m", "property": "pair of antisites", "of": {"defect": "Al and In on each other's sites", "charge": 0}, "method": {"name": "r²SCAN+rVV10 supercell, relaxed in a fixed cell", "program": "dft", "known_error": "It wasn't checked against measurement; in seven tests a larger cell changed it by up to 0.34 eV, and may change it by more where the two atoms aren't neighbours or leave their sites."}, "notes": ["Two nearby atoms of unlike elements, from among Al, In and Sb, were exchanged in a supercell of 64 atoms that repeats every 12.9 Å, and all atoms were relaxed in the fixed cell.", "Only the neutral defect was calculated, though in a crystal with a gap a charged one may cost less.", "The values leave out spin–orbit coupling.", "The remaining notes are on the crystal's structure and ground state.", "Without spin–orbit coupling, a narrow gap in r²SCAN+rVV10 of a compound of Sb, Te, Hg or Tl can be too wide as well as too narrow.", "With spin–orbit coupling a gap in r²SCAN+rVV10 is usually too narrow, so it needn't be nearer the real one than the gap without."], "caution": "Some of these results are doubtful; see the notes after them.", "values": {"energy_to_exchange_two_nearby_atoms_eV": -0.02}, "structure": {"cell": {"a": 6.427}, "sites": [["In", "3c", 0, 0.5, 0.5], ["Al", "1a", 0, 0, 0], ["Sb", "4e", 0.2415, 0.2415, 0.2415]], "relaxed_in": "r²SCAN+rVV10", "starting_structure": "an ordered model of a disordered alloy, made by putting other elements into a structure from the Materials Project or the Crystallography Open Database and relaxing it with the learned potential PET-OMat"}, "ground_state": {"method": "r²SCAN+rVV10", "program": "dft", "energy_above_hull_meV_per_atom": 6, "magnetic_order": "none"}, "notes_on_the_results": {"notes": ["The cheapest pair is Al–In (4.54 Å), whose exchange takes −0.02 eV. Since that is below zero, the crystal is lower with some atoms exchanged than in this order.", "The mean distance to the atoms that were nearest to each site goes from 2.69 to 2.82 Å with In on Al's site (4 Sb) and from 2.82 to 2.68 Å with Al on In's site (4 Sb).", "The crystal's gap in r²SCAN+rVV10 is 0.59 eV, and the swap leaves no level deep in it, and no free electrons or holes.", "A learned potential (PET-OMat) gave DFT its first guess, and found no other low minimum by pushing the atoms around this pair, leaving aside any in which it goes back. Further pairs were relaxed only with that potential, which puts In–Sb (2.82 Å) and Al–Sb (2.69 Å) higher, though it can misrank them.", "The remaining notes are on the crystal's structure and ground state.", "Another structure of this formula, one built by analogy with a form of In₃GaSb₄, in space group I-42m, lies 5 meV per atom below the crystal."]}, "run_times": {"this_property": ["The learned potential PET-OMat, relaxations of a supercell with an antisite pair (64 atoms, 3 defect positions): 31 s on 16 vCPUs (AMD EPYC).", "r²SCAN+rVV10 relaxation in a fixed cell, 2 runs (64 atoms, 4 k-points, 4 steps): 25 to 27 s each on 16 vCPUs (AMD EPYC).", "r²SCAN+rVV10 single point, 3 runs (64 atoms): from 44 s (4 k-points, spin-polarised) to 93 s (3×3×3 k-mesh) on 16 vCPUs (AMD EPYC), summing to 3.0 min.", "r²SCAN+rVV10 single point, 2 runs (8 atoms): 8 s (32 k-points) and 13 s (6×6×6 k-mesh) on 4 vCPUs (AMD EPYC).", "Together these used 72 vCPU-minutes.", "Its runs, timed or not, include those on the perfect crystal."]}}